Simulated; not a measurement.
{"property": "binding energies and charge levels of a defect pair", "host": "bixbyite In₂O₃", "formula": "In2O3", "space_group": "Ia-3", "defect": "Si on a site of In next to Si on a site of In", "symbol": "Si_In–Si_In", "method": "The defects' values and the gaps are calculated by DFT, and not measured. The main ones are the hybrid HSE06's, with PBE0's and r²SCAN's beside them where those were obtained. The program is the DFT code, a plane-wave PAW code, at 420 eV, with one mean-value k-point in each supercell. In every functional the cell is held at r²SCAN's lattice, and the host's sites and the distances between them are r²SCAN's. At each charge r²SCAN relaxed many starts in the small cell (sites, bonds made or broken, spins and random moves), and the best of those in the main cell. HSE06 then relaxed the best few at the charges that might be stable, with further starts where a carrier might settle on one atom. PBE0, whose gap is wider, relaxed HSE06's lowest states again. Charged cells have Kumagai and Oba's correction (Phys. Rev. B 89, 195205), by our own code, with the static permittivity. Band edges are the perfect crystal's in the same functional, a hybrid's from a coarse mesh plus r²SCAN's change to a fine one, and they aren't shifted to the measured gap. As a check of the size, r²SCAN's lowest structures were relaxed again in the large cell. There is no spin–orbit coupling, dispersion term or vibrational energy. Each run's spin is collinear and fixed. Open shells with no net spin were tried only on dangling bonds in a covalent crystal, or where some moments had turned over by themselves. Holes on separate anions were mostly tried only with parallel spins, so their net spin is undecided.", "known_error": "Against 60 measured levels of pairs, most of them in Si and none a deep one in an oxide, this method's HSE06 missed by 0.09 eV on average and by at most 0.42, so close levels or spins may be in the wrong order, and 14 of the 60 came out metastable or at or beyond a band's edge. Against 18 measured binding energies HSE06 missed by 0.21 eV on average and by at most 0.74, nearly always binding too strongly. Other functionals' values weren't checked against measurements. Levels in wide-gap oxides and nitrides are probably less sure, since they move with the share of exact exchange. The large cell moved about 95% of r²SCAN's levels and bindings by 0.09 eV or less, though it tends to move a layered host's further. Searching 61 defects again, with three times the random moves, found a lower state in HSE06 for 5 of them, by 0.2 to 0.5 eV, and at 7 of 183 stable charges.", "definitions": "The two parts are nearest neighbours of their kinds of site, and an interstitial lies beside its partner or on an atom beside it. A binding energy is the separate parts' energy less the pair's, so it's positive where they attract. At a fixed charge the parts share it in the cheapest way that their counted states allow, which may leave a hole (h⁺) or an electron (e⁻) to the crystal. At a given Fermi level each has its own stable charge, and electrons come and go at that level. A neutral defect is the lowest of its neutral state and its charged ones with their carriers given to the crystal, at the band's edge or self-trapped. Each charge has the lowest sites, shape and spin that were found for it, so a level may join states on unlike sites. Levels are thermodynamic. Stable charges, structures and unlabelled values are HSE06's. A level at or just beyond an edge is of a localised state, and may lie inside the real gap, above all where HSE06's is too narrow. Another functional's values are for the same charges, from its own valence band, and may lie outside its own gap. They're left out where no such state was obtained in it, or its lowest isn't counted. A state isn't counted if a carrier has over 30% of its weight spread on the far half of the atoms, so shallow, hydrogen-like levels are missing, and such a donor or acceptor shows as charged across the gap. Nor is one in which the host breaks down at an extreme charge, by joining its anions with more holes than the parts bring or by further atoms leaving their sites, though most that have a milder charge's shape do count, as do most pairs with v_O at +2. Such states weren't searched in full. A state's energy is its cell's less the perfect cell's, with its electrons exchanged at the valence band's top and no reservoir for its atoms. Its nearest atoms are in Å from its middle. An atom's moment is the spin in its share of the cell, which can be a neighbour's dangling bond's. A small v is a vacancy.", "notes_with_values_in_HSE06_unless_they_name_another_method": ["Some of these results are doubtful; see the notes after them."], "band_gap_eV": {"HSE06": 2.6, "PBE0": 3.3, "r2SCAN": 1.66}, "binding_energies": {"at_fixed_charge": [{"reaction": "Si_In(+1) + Si_In(+1) + h⁺ → Si_In–Si_In(+3)", "binding_eV": {"HSE06": 0.7}}, {"reaction": "Si_In(+1) + Si_In(+1) → Si_In–Si_In(+2)", "binding_eV": {"HSE06": 0.52, "PBE0": 0.54, "r2SCAN": 0.38, "r2SCAN_in_the_large_cell": 0.37}}], "by_fermi_level_in_HSE06": [{"fermi_level": "the host's own trapped hole's", "reaction": "Si_In(+1) + Si_In(+1) → Si_In–Si_In(+3) + e⁻", "doubt": "Undecided, since in HSE06 it would move by +0.8 eV with the rearranged states that aren't counted.", "binding_eV": {"HSE06": 0.7}}, {"fermi_level": "mid-gap", "reaction": "Si_In(+1) + Si_In(+1) → Si_In–Si_In(+2)", "binding_eV": {"HSE06": 0.52}}, {"fermi_level": "the conduction band's bottom", "reaction": "Si_In(+1) + Si_In(+1) → Si_In–Si_In(+2)", "binding_eV": {"HSE06": 0.52}}], "between_neutral_defects_in_HSE06": {"binding_eV": {"HSE06": 0.52}, "with_their_carriers_in_the_crystal": ["Si_In–Si_In(+2)", "Si_In(+1)"]}, "further_apart_in_r2SCAN": {"charge": 2, "about": "Some pairings beyond nearest neighbours, on the nearest pair's kinds of site, each relaxed once at its spin, with no search. A negative energy means that it's bound more strongly.", "pairings": [{"sites_apart_Å": 5.08, "energy_above_the_nearest_pair_eV": {"r2SCAN": 1.01}}, {"sites_apart_Å": 5.13, "energy_above_the_nearest_pair_eV": {"r2SCAN": 0.8}}, {"sites_apart_Å": 5.13, "energy_above_the_nearest_pair_eV": {"r2SCAN": 1.01}}]}}, "stable_charges_in_HSE06": [3, 2], "charge_transition_levels": [{"transition": "(+3/+2)", "above_valence_band_eV": {"HSE06": 0.29, "PBE0": 0.66, "r2SCAN": -0.3, "r2SCAN_in_the_large_cell": -0.32}, "below_conduction_band_in_HSE06_eV": 2.32}], "parts_alone": {"Si_In": {"stable_charges_in_HSE06": [1], "charge_transition_levels": []}}, "states": [{"method": "HSE06", "charge": 3, "stable_for_fermi_levels_eV": [0.0, 0.29], "net_spin_μB": 1, "structure": "One Si lies 0.34 Å from a 6-fold site of In, with 4 O at 1.64 to 1.68 Å. One Si lies 0.35 Å from a 6-fold site of In, with 4 O at 1.67 to 1.69 Å. Those two atoms are 3.65 Å apart. Its largest moments, in μB, are 0.69 on O and 0.26 on O.", "energy_eV": {"HSE06": 9921.205}, "of_which_Kumagai_Oba_correction_eV": 0.614, "nearest_atoms": ["Si 0.01 -1.29 1.29", "Si -0.01 1.29 -1.29", "O 1.21 -0.48 0.52", "O -1.19 0.57 -0.36", "O -0.94 -0.35 2.30", "O -0.89 2.37 -2.21", "O 0.91 -2.25 2.33", "O -0.85 -2.24 0.20", "O 1.12 0.42 -2.19", "O 0.97 2.29 -0.34", "O -1.37 -0.38 -2.90", "O -1.84 -3.05 2.72", "O -3.44 -4.81 2.52"], "next_state_found": {"method": "HSE06", "higher_by_eV": {"HSE06": 0.04}, "net_spin_μB": 1, "structure": "One Si lies 0.37 Å from a 6-fold site of In, with 5 O at 1.70 to 1.83 Å. One Si lies 0.34 Å from a 6-fold site of In, with 4 O at 1.65 to 1.69 Å. Those two atoms are 3.98 Å apart. Its largest moments, in μB, are 0.79 on O and 0.13 on O."}}, {"method": "HSE06", "charge": 2, "stable_for_fermi_levels_eV": [0.29, 2.6], "net_spin_μB": 0, "structure": "One Si lies 0.37 Å from a 6-fold site of In, with 4 O at 1.65 to 1.68 Å. One Si lies 0.37 Å from a 6-fold site of In, with 4 O at 1.66 to 1.69 Å. Those two atoms are 3.65 Å apart.", "energy_eV": {"HSE06": 9921.49}, "of_which_Kumagai_Oba_correction_eV": 0.161, "nearest_atoms": ["Si 0.02 -1.28 1.30", "Si -0.02 1.28 -1.30", "O 1.21 -0.47 0.49", "O -1.20 0.58 -0.37", "O -0.90 2.36 -2.23", "O -0.84 -0.22 2.29", "O 0.98 -2.21 2.32", "O -0.82 -2.20 0.17", "O 1.11 0.41 -2.21", "O 0.96 2.28 -0.36", "O -1.39 -0.42 -2.90", "O -1.71 -2.89 2.69"], "next_state_found": {"method": "HSE06", "higher_by_eV": {"HSE06": 0.27}, "net_spin_μB": 0, "structure": "One Si lies 0.35 Å from a 6-fold site of In, with 4 O at 1.66 to 1.69 Å. One Si lies 0.41 Å from a 6-fold site of In, with 5 O at 1.71 to 1.83 Å. Those two atoms are 3.93 Å apart."}}], "search": {"charges_tried": [0, 1, 2, 3, 4], "r2SCAN_relaxations_in_the_small_cell": 239, "r2SCAN_relaxations_in_the_main_cell": 16, "HSE06_relaxations": 8}, "host_crystal": {"lattice": "relaxed in r²SCAN", "primitive_cell_Å": ["5.0785 5.0785 5.0785", "5.0785 -5.0785 -5.0785", "-5.0785 5.0785 -5.0785"], "atoms_Å": ["In 0.0000 0.0000 0.0000", "In 0.0000 5.0785 0.0000", "In 0.0000 0.0000 -5.0785", "In 5.0785 0.0000 0.0000", "In -2.1945 5.0785 -2.5393", "In 7.2731 0.0000 -2.5393", "In 2.1945 0.0000 -2.5393", "In 2.8840 5.0785 -2.5393", "In 2.5393 2.8840 0.0000", "In 2.5393 2.1945 -5.0785", "In 7.6178 2.1945 0.0000", "In -2.5393 2.8840 -5.0785", "In 0.0000 2.5393 -7.2731", "In 5.0785 2.5393 2.1945", "In 5.0785 2.5393 -2.8840", "In 0.0000 2.5393 -2.1945", "O 0.9685 1.4232 -3.7361", "O 4.1100 3.6553 -1.3424", "O -0.9685 3.6553 -3.7361", "O 6.0471 1.4232 -1.3424", "O 0.9685 8.7339 -1.3424", "O 4.1100 -3.6553 -3.7361", "O -0.9685 6.5017 -1.3424", "O 6.0471 -1.4232 -3.7361", "O 1.3424 6.0471 -3.6553", "O 3.7361 -0.9685 -1.4232", "O 1.3424 4.1100 -1.4232", "O 3.7361 0.9685 -3.6553", "O 3.7361 6.0471 3.6553", "O 1.3424 -0.9685 -8.7339", "O 3.7361 4.1100 1.4232", "O 1.3424 0.9685 -6.5017", "O 1.4232 6.4210 0.9685", "O 3.6553 -1.3424 -6.0471", "O 3.6553 6.4210 -0.9685", "O 1.4232 -1.3424 -4.1100", "O 3.6553 3.7361 -4.1100", "O 1.4232 1.3424 -0.9685", "O 1.4232 3.7361 -6.0471", "O 3.6553 1.3424 0.9685"], "static_permittivity_in_r2SCAN_xx_yy_zz": [10.5, 10.5, 10.5], "supercells": {"small": {"atoms": 80, "nearest_image_Å": 10.2}, "main": {"atoms": 160, "nearest_image_Å": 14.4, "matrix": [[-1, 1, 0], [-1, -1, -2], [-1, -2, -1]], "k_point": [-0.02, 0.52, -0.25]}, "large": {"atoms": 320, "nearest_image_Å": 17.6}}}, "notes_on_the_results": {"notes_with_values_in_HSE06_unless_they_name_another_method": ["Si_In–Si_In(+4) has a state in which atoms of the host have joined or left their sites to take the further holes, which isn't counted. It would lie under the less positive charges for a Fermi level below 0.61 eV.", "In HSE06 the host traps a hole by itself, 0.11 eV from the band's edge, so a further one that a defect holds no more than 0.05 eV deeper isn't counted."]}, "run_times": ["search of many r²SCAN relaxations, four at a time, in the small cell, 7 runs (80 atoms): 819 to 1,351 s each on 16 vCPUs (AMD EPYC).", "r²SCAN relaxation, in the main cell, 21 runs: 64 to 357 s each on 8 vCPUs (AMD EPYC, Intel Xeon).", "HSE06 band edges, in the primitive cell (40 atoms): 15 s on 32 vCPUs (AMD EPYC).", "r²SCAN band edges, in the primitive cell, 2 runs (40 atoms): 7 to 12 s each on 32 vCPUs (AMD EPYC).", "HSE06 relaxation, in the main cell, 9 runs: 6 to 22 s each on one H100.", "r²SCAN relaxation, in the large cell: 54 s on 32 vCPUs (AMD EPYC).", "r²SCAN relaxation, in the large cell, 2 runs: 7 to 14 s each on one H100.", "PBE0 relaxation, in the main cell, 3 runs: 6 to 19 s each on one H100.", "PBE0 band edges, in the primitive cell (40 atoms): 12 s on 32 vCPUs (AMD EPYC)."]}